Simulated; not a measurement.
{"formula": "K3Er2BiTe6", "space_group": "C2/m", "property": "relaxed structure and formation energy", "method": {"name": "r²SCAN+rVV10", "program": "Our DFT code, and our DFT code for spin–orbit coupling"}, "notes": ["A learned potential took the relaxation's first steps, and DFT finished it. No distortion of lower symmetry was looked for, except any that an order of spins or orbitals brings, so the crystal may be unstable against one.", "The values with spin–orbit coupling rest on a further run, with no atom moved. All the others leave it out. In our tests on four compounds of Pb, formation energies lay 0.12 eV per atom below measured enthalpies on average without the coupling, and 0.03 below with it.", "The hull is built from a list of measured and predicted phases of these elements, in the same method. Most of those were relaxed by a learned potential and then loosely by DFT, which in a few left the potential's cell as it was.", "A label such as K1 counts that element's sites, in the structure's order.", "Our list of phases has no other structure of this formula, so none was compared.", "Er is calculated as trivalent, with its 4f electrons held in the core, so their moment and levels are left out. Its PAW file is pslibrary's, regenerated with an added f projector that was set by agreement with VASP.", "Without spin–orbit coupling, the gap in r²SCAN+rVV10 of a compound of Pb, Bi or Po can be far wider than the real one, as it is in PbTe and Bi₂Te₃.", "With spin–orbit coupling a gap in r²SCAN+rVV10 is usually too narrow, so it needn't be nearer the real one than the gap without."], "values": {"formation_energy_eV_per_atom": -1.328, "energy_above_hull_meV_per_atom": 3, "band_gap_eV": 2.35, "gap_is_direct": false, "least_direct_gap_eV": 2.63, "density_g_per_cm3": 5.64, "volume_Å3_per_atom": 35.01, "magnetic_order_without_4f_moments": "none", "formation_energy_with_spin_orbit_eV_per_atom": -1.299, "band_gap_with_spin_orbit_eV": 1.55, "least_direct_gap_with_spin_orbit_eV": 1.59, "dimensions_of_bonding": 3, "is_polar": false, "nearest_neighbours_Å": {"Er–Te": 3.07, "Bi–Te": 3.13, "K–Te": 3.45}, "neighbours": {"K1": "6 Te (2 at 3.45 and 4 at 3.50 Å) [KTe₆ octahedron, angles 79 to 101°]", "K2": "6 Te (2 at 3.47, 2 at 3.48 and 2 at 3.50 Å) [KTe₆ octahedron, angles 79 to 102°]", "Er": "6 Te at 3.07 Å [ErTe₆ octahedron]", "Bi": "6 Te (2 at 3.13 and 4 at 3.14 Å) [BiTe₆ octahedron, angles 87 to 93°]", "Te1": "2 Er at 3.07 Å, 1 Bi at 3.13 Å and 3 K (1 at 3.45 and 2 at 3.48 Å)", "Te2": "2 Er at 3.07 Å, 1 Bi at 3.14 Å and 3 K (1 at 3.47 and 2 at 3.50 Å)"}, "lowest_mixture_of_other_formulas": [{"formula": "KErTe2", "space_group": "R-3m", "share_of_atoms": 0.667, "formation_energy_eV_per_atom": -1.633, "structure_is_from": "the Materials Project"}, {"formula": "KBiTe2", "space_group": "R-3m", "share_of_atoms": 0.333, "formation_energy_eV_per_atom": -0.729, "structure_is_by_analogy": true}], "energy_above_that_mixture_meV_per_atom": 3}, "structure": {"cell": {"a": 7.742, "b": 13.409, "c": 8.495, "beta": 107.68}, "sites": [["K", "2a", 0, 0, 0], ["K", "4g", 0, 0.3363, 0], ["Er", "4h", 0, 0.1671, 0.5], ["Bi", "2d", 0, 0.5, 0.5], ["Te", "4i", 0.2297, 0, 0.7099], ["Te", "8j", 0.2405, 0.33, 0.7112]], "relaxed_in": "r²SCAN+rVV10", "before_relaxation": {"source": "a calculated one from the Alexandria database", "space_group": "C2/m", "cell": {"a": 7.825, "b": 13.554, "c": 8.648, "beta": 107.55}, "sites": [["K", "2a", 0, 0, 0], ["K", "4g", 0, 0.3361, 0], ["Er", "4h", 0, 0.167, 0.5], ["Bi", "2d", 0, 0.5, 0.5], ["Te", "4i", 0.2286, 0, 0.7071], ["Te", "8j", 0.2395, 0.3298, 0.708]]}}, "notes_on_the_results": {"notes": ["Through its 6 Te, Er shares edges with 3 Er and 3 Bi. Through its 6 Te, Bi shares edges with 6 Er. That count leaves out K.", "The formation energy is relative to bcc K, hcp Er (with weak ferromagnetic 5d moments in r²SCAN+rVV10; another order or stacking of that metal may lie slightly lower), rhombohedral Bi and trigonal Te.", "Formation energies here have false steps from one lanthanide to the next. The energy above the hull mostly cancels these steps. These calculations overstate the lanthanides' contraction. In our r²SCAN tests against measured cells, insulators' volumes were typically 2% too large with Pr or Nd and 1 to 2% too small with Dy to Tm, against 0.5% too large with Y, La or Lu.", "No moments survive from a start with parallel spins.", "The band gap is indirect, from a point near k = (0.13, 0.11, −0.04) to the zone-boundary point k = (0, 1, 0). The least direct gap lies at a point near k = (0.04, 0.33, 0). Here k is in the reciprocal axes of the conventional cell.", "The earlier builds can't add it with PAW files that hold 4f electrons in the core. The two runs' gaps are 1.54 eV with the coupling and 2.33 eV without it, and the gap that is given adds that change to the ground state's own."], "on_the_method": {"known_error": "On compounds with a large volume per atom in our tests, it missed measured formation enthalpies by 0.06 eV per atom and volumes by 1.7% on average. Its competing phases and elements may have used any of our builds. Put on one zero, their energies agreed within 0.13 meV per atom in nine of ten, but about one magnetic run in fifty ended in another state."}}, "run_times": {"relaxation_and_ground_state": ["The learned potential PET-OMat, first guess at the structure, which DFT may not use (12 atoms): 6 s on 4 vCPUs (Intel Xeon).", "Our DFT code, r²SCAN+rVV10 single point (12 atoms, 3×3×3 k-mesh, spin-polarised): 34 s on 4 vCPUs (Intel Xeon).", "Our DFT code, r²SCAN+rVV10 relaxation, 2 runs (12 atoms): 14 s (3×3×3 k-mesh, 6 steps) and 15 s (100 k-points, 2 steps) on 16 vCPUs (Intel Xeon).", "Our DFT code, r²SCAN+rVV10 single point with band energies, 3 runs (12 atoms, 3×3×3 k-mesh): from 15 s (bands at 54 k-points) to 20 s (bands at 81 k-points) on 16 vCPUs (Intel Xeon), summing to 52 s.", "Our DFT code, r²SCAN+rVV10 single point with band energies (12 atoms, 18 k-points, bands at 13 k-points): 29 s on 4 vCPUs (Intel Xeon).", "Our DFT code, r²SCAN+rVV10+SOC single point with band energies (12 atoms, 18 k-points, bands at 13 k-points, with a search for the band edges over many further k-points): 1.8 min on 4 vCPUs (Intel Xeon).", "Together these used 33 vCPU-minutes."]}}